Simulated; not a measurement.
{"formula": "C20H20S4Sn", "space_group": "I-4", "property": "spin–orbit splittings at the band edges", "method": {"name": "r²SCAN with spin–orbit coupling", "program": "dft", "known_error": "In our tests on 11 semiconductors with no atom heavier than tellurium, r²SCAN's split-off energies were typically 5% under the measured ones (in Carrier and Wei, arXiv:cond-mat/0403409), while its gaps are usually too narrow, and its spin splittings have had only one test against measurement (Sakano et al., arXiv:1205.3005)."}, "notes": ["The bands, and so the gap, were made self-consistent with spin–orbit coupling, with no atom moved.", "Coordinates of k are in the reciprocal axes of the conventional cell.", "The remaining notes are on the crystal's structure and ground state.", "In a crystal of molecules, the gap in r²SCAN+rVV10 was typically 35 to 45% narrower than by G₀W₀ in our tests."], "values": {"r²SCAN_gap_without_the_coupling_eV": 3.89, "r²SCAN_gap_with_the_coupling_eV": 3.89, "valence_top_at": "zone-boundary point k = (0.5, 0.5, 0)", "conduction_bottom_at": "zone-boundary point k = (0.5, 0.5, 0)", "valence_spin_splitting_meV": 2, "valence_spin_splitting_coefficient_α_eV_Å": "under 0.05", "conduction_spin_splitting_meV": 0, "conduction_spin_splitting_coefficient_α_eV_Å": "under 0.05"}, "structure": {"cell": {"a": 11.426, "c": 7.587}, "sites": [["Sn", "2a", 0, 0, 0], ["C", "8g", 0.0032, 0.1585, 0.3396], ["C", "8g", 0.0127, 0.7058, 0.6116], ["C", "8g", 0.0391, 0.8581, 0.1713], ["C", "8g", 0.042, 0.7409, 0.4265], ["C", "8g", 0.1186, 0.6811, 0.3202], ["H", "8g", 0.0077, 0.6108, 0.6238], ["H", "8g", 0.0654, 0.0999, 0.4013], ["H", "8g", 0.0709, 0.2573, 0.6535], ["H", "8g", 0.08, 0.7358, 0.7041], ["H", "8g", 0.1016, 0.3343, 0.1497], ["S", "8g", 0.1352, 0.7475, 0.1198]], "relaxed_in": "r²SCAN+rVV10", "starting_structure": "a measured one from the Crystallography Open Database"}, "ground_state": {"method": "r²SCAN+rVV10", "program": "dft", "energy_above_hull_meV_per_atom": 217, "magnetic_order": "none"}, "notes_on_the_results": {"notes": ["Without the coupling, neither edge is a threefold level that lies clear of the other bands, so no split-off energy is given.", "Spins at the valence edge: the band's two branches lie 2.1 meV apart. The edge lies 0.130 Å⁻¹ from the zone-boundary point k = (0.5, 0.5, 0), where time reversal makes them meet, and under 1 meV higher than the band there. Near that point they have no splitting that is linear in k, or one with a coefficient under 0.05 eV Å. The fit gives about 0.011, which is too small to be resolved here.", "Spins at the conduction edge: the band's two branches lie within 1 meV of each other. Near the zone-boundary point k = (0.5, 0.5, 0) they have no splitting that is linear in k, or one with a coefficient under 0.05 eV Å. The fit gives about 0.029, which is too small to be resolved here."]}, "run_times": {"this_property": ["r²SCAN single point (45 atoms, 3×3×3 k-mesh): 23 s on 4 vCPUs (Intel Xeon).", "r²SCAN single point (45 atoms, 96 k-points): 16 s on 16 vCPUs (Intel Xeon).", "r²SCAN single point with band energies, 3 runs (45 atoms, 3×3×3 k-mesh): from 18 s (bands at 36 k-points) to 26 s (bands at 29 k-points) on 16 vCPUs (Intel Xeon), summing to 65 s.", "r²SCAN+SOC single point with band energies (45 atoms, 3×3×3 k-mesh, with a search for the band edges over many further k-points): 63 s on 16 vCPUs (Intel Xeon).", "Together these used 40 vCPU-minutes."]}}